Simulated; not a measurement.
{"formula": "Ni3Mn2Nb(PO4)6", "space_group": "P1", "property": "orbital make-up of the electronic states", "method": {"name": "r²SCAN+U (U = 2.4 eV on Ni and 1.7 eV on Mn), with Löwdin's projections of the states", "program": "our DFT code", "known_error": "In our tests on eleven compounds of Cr to Ni, VASP's U, which acts on other orbitals than our DFT code's, gave the d states 1 to 9 points more of the valence edge, in one made the lowest empty state another band's, and moved the d states' centre up by up to 0.4 eV and the anion's p down by up to 0.6 in the five where those were compared, while another choice of orbitals often changes a share by 10 to 60% of itself."}, "notes": ["Our DFT code projects the states on free atoms' orbitals, made orthogonal by Löwdin's method, and our own script averages over energy, so counts and shares are approximate.", "A shell's centre is the mean energy of the middle 80% of its filled states, over all its element's atoms, and its marks are the means around their 10% and 90% points. Its count includes its share of the bonds, so a formally empty shell has one too.", "What a shell has below the lowest energy that is counted, as in the 2s bands of N, O and F, is left out, so its count can be short.", "Energies are from the valence-band top, and states are counted down to −12 eV. A shell may have gaps between its marks, so its centre is a mean and needn't be a level. Weight in a distant band can pull a mark far out, and the centre too.", "The U lowers the filled states of the shell that it acts on and raises the empty ones, so these figures depend on its size.", "The shares of the highest filled and the lowest empty state are means over any states that are degenerate with them. Those within 0.3 eV can differ, since a flatter band nearby can outweigh that state.", "The rest of the states lies in shells that aren't named, such as most elements' outer s, or in no orbital, as between the atoms. Most metals' empty p shells aren't projected on, so their neighbours' counts and shares take in part of that weight.", "The remaining notes are on the crystal's structure and ground state.", "In our tests on oxides, the gap in r²SCAN with a U missed measured ones by 0.5 eV on average, and was about as often too wide as too narrow.", "r²SCAN+U can choose the wrong magnetic order, or give one to a crystal that really has none.", "With a U, an order of the d orbitals can distort a crystal far more than it really does."], "caution": "The crystal's structure or ground state is in some doubt; see the notes after the results.", "values": {"filled_shells": {"Ni 3d": {"electrons_per_atom": 8.1, "centre_eV": -2.46, "lower_mark_eV": -5.4, "upper_mark_eV": -0.6}, "Mn 3d": {"electrons_per_atom": 4.9, "centre_eV": -3.9, "lower_mark_eV": -6.3, "upper_mark_eV": -1.5}, "Nb 4d": {"electrons_per_atom": 2.5, "centre_eV": -5.4, "lower_mark_eV": -8.9, "upper_mark_eV": -1.9}, "P 3p": {"electrons_per_atom": 1.0, "centre_eV": -5.45, "lower_mark_eV": -7.4, "upper_mark_eV": -2.2}, "O 2p": {"electrons_per_atom": 5.0, "centre_eV": -3.39, "lower_mark_eV": -7.2, "upper_mark_eV": -0.7}}, "shares_within_0.3_eV_of_the_valence_band_top_percent": {"O 2p": 70, "Ni 3d": 24, "Mn 3d": 2, "P 3p": 1, "the rest": 2}, "shares_within_0.3_eV_of_the_conduction_band_bottom_percent": {"O 2p": 66, "Ni 3d": 16, "Mn 3d": 14, "P 3p": 1, "the rest": 4}, "shares_of_the_highest_filled_state_percent": {"O 2p": 80, "Ni 3d": 16, "P 3p": 1, "Mn 3d": 1, "the rest": 3}, "shares_of_the_lowest_empty_state_percent": {"O 2p": 74, "Ni 3d": 19, "Mn 3d": 2, "P 3p": 1, "the rest": 4}, "other_spins_edge_below_the_valence_band_top_eV": 0.1, "other_spins_edge_above_the_conduction_band_bottom_eV": 2.66, "top_and_bottom_have_opposite_spins": false}, "structure": {"cell": {"a": 8.283, "b": 8.288, "c": 8.584, "alpha": 118.1, "beta": 92.6, "gamma": 117.57}, "sites": [["Ni", "1a", 0, 0, 0], ["Ni", "1a", 0.216, 0.5783, 0.799], ["Ni", "1a", 0.4952, 0.0025, 0.4986], ["Mn", "1a", 0.3587, 0.2946, 0.6588], ["Mn", "1a", 0.8505, 0.2733, 0.1352], ["Nb", "1a", 0.7144, 0.5877, 0.3034], ["P", "1a", 0.1184, 0.8194, 0.623], ["P", "1a", 0.2914, 0.5034, 0.1098], ["P", "1a", 0.4111, 0.0736, 0.1851], ["P", "1a", 0.5992, 0.7809, 0.6933], ["P", "1a", 0.8137, 0.4978, 0.8988], ["P", "1a", 0.9017, 0.1007, 0.4042], ["O", "1a", 0.0467, 0.9363, 0.7635], ["O", "1a", 0.091, 0.3172, 0.0804], ["O", "1a", 0.1009, 0.2423, 0.5558], ["O", "1a", 0.181, 0.6954, 0.6596], ["O", "1a", 0.2587, 0.1121, 0.1432], ["O", "1a", 0.2734, 0.9976, 0.596], ["O", "1a", 0.3029, 0.4587, 0.9181], ["O", "1a", 0.3215, 0.7155, 0.257], ["O", "1a", 0.3936, 0.8706, 0.0377], ["O", "1a", 0.4214, 0.121, 0.3842], ["O", "1a", 0.4459, 0.5831, 0.6948], ["O", "1a", 0.4592, 0.4885, 0.1828], ["O", "1a", 0.5244, 0.8832, 0.6337], ["O", "1a", 0.6095, 0.3299, 0.7415], ["O", "1a", 0.6218, 0.2674, 0.2185], ["O", "1a", 0.6815, 0.6758, 0.5407], ["O", "1a", 0.7488, 0.1298, 0.4714], ["O", "1a", 0.753, 0.9575, 0.8873], ["O", "1a", 0.7882, 0.4471, 0.0604], ["O", "1a", 0.8362, 0.8574, 0.3246], ["O", "1a", 0.8561, 0.7226, 0.9802], ["O", "1a", 0.9221, 0.1403, 0.2449], ["O", "1a", 0.9599, 0.6437, 0.4197], ["O", "1a", 0.9634, 0.457, 0.8363]], "relaxed_in": "r²SCAN+U (U = 2.4 eV on Ni and 1.7 eV on Mn)", "starting_structure": "a calculated one from the Materials Project"}, "ground_state": {"method": "r²SCAN+U", "program": "our DFT code", "energy_above_hull_meV_per_atom": 117, "magnetic_order": "ferromagnetic"}, "notes_on_the_results": {"notes": ["The remaining notes are on the crystal's structure and ground state.", "The crystal's relaxation began in space group R3 with 36 atoms in the primitive cell, and didn't keep that symmetry.", "The electrons with a U may settle in several states, and this is the lowest that a search found in this cell."]}, "run_times": {"this_property": ["Our DFT code, r²SCAN+U single point with density of states (72 atoms, 48 k-points, 256-point k-mesh for the density of states, spin-polarised): 54 min on 16 vCPUs (AMD EPYC)."]}}